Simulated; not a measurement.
{"formula": "TlHgGaF6", "space_group": "P312", "property": "point defect", "of": {"defect": "Yb on Hg's site"}, "method": {"name": "r²SCAN supercell at one k-point, searched from several starting structures in PBEsol, corrected for its size, and set against HSE06's band edges", "program": "VASP 6.6.1, with our DFT code for the band edges and the permittivity, and pydefect 0.10.1 for the correction", "known_error": "Levels of a 4f shell weren't checked against measurement, but in r²SCAN Eu's lay 1.1 and 2.9 eV nearer the valence band, in two crystals, than an empirical model of spectra puts them; formation energies were 0.5 eV off for Schottky and Frenkel pairs, nearly all in halides, and a like calculation of neutral oxygen vacancies was 0.8 eV off."}, "notes": ["Charges from +2 to −2 were calculated, in a supercell of 54 atoms whose images lie 9.9 Å apart. There, at one mean-value k-point, away from Γ, VASP relaxed 15 defect structures with PBEsol, and then, with r²SCAN, the best at each charge that the defect held. A relaxation stops, often at its first step in the second functional, once it is predicted to gain under 4 meV more in the first or 8 meV in the second, and that gain is counted. One that runs out of steps may have up to 50 meV left. The size correction (after Kumagai and Oba) uses a static permittivity of 8.3 to 15.1 by axis.", "The band edges are HSE06's, by our DFT code, 3.9 eV apart. Aligned by the mean electrostatic potential, HSE06's valence-band top lies 0.43 eV below r²SCAN's, and its conduction-band bottom 0.48 eV above r²SCAN's, whose gap is 2.99 eV with the supercell's settings. These values leave out spin–orbit coupling, which narrows the ground state's gap by 0.03 eV. Unless it is said below, a deep level stays put while those edges move, so its depth changes by that edge's shift.", "An electron that might trap itself beside it wasn't sought. Only the nearest neighbours are listed, so longer bonds may be left out.", "The remaining notes are on the crystal's structure and ground state.", "Without spin–orbit coupling, the gap in r²SCAN of a halide of Tl or Pb is typically about 10% too narrow."], "caution": "Some of these results are doubtful; see the notes after them.", "structure": {"cell": {"a": 5.726, "c": 5.65}, "sites": [["Tl", "1a", 0, 0, 0], ["Hg", "1d", "1/3", "2/3", 0.5], ["Ga", "1f", "2/3", "1/3", 0.5], ["F", "6l", 0.4016, 0.0525, 0.6914]], "relaxed_in": "r²SCAN", "starting_structure": "a calculated one from the Alexandria database"}, "values": {"stable_charges": null, "transition_levels": null, "formation_energy_with_fermi_level_at_valence_band_top_eV": null, "formation_energy_with_fermi_level_in_mid_gap_eV": null}, "ground_state": {"method": "r²SCAN", "program": "our DFT code", "energy_above_hull_meV_per_atom": 36, "magnetic_order": "none"}, "notes_on_the_results": {"notes": ["The defect's levels aren't settled, since at a charge of +2, +1, −1 and −2 a run didn't finish or didn't settle.", "The study goes on without counting those runs of the defect, so none of the numbers below is settled. That leaves no calculated state at a charge of +2, +1, −1 and −2, though one there may be stable. It may lie far lower, so any formation energy below may be far too high, and any charge beyond those that were calculated is a guess. The states that are counted give no level in the gap.", "At a charge of 0, it has 6 F at 2.24 Å, where Hg had 6 F at 2.31 Å.", "Formation energy, not settled: 1.93 eV with the Fermi level in mid-gap (1.93 eV at the valence-band top and 1.93 eV at the conduction-band bottom), under the conditions of growth that favour the defect most, with chemical potentials, counted from the elements at 0 K, of −10.12 eV for Yb and −0.59 eV for Hg, in equilibrium with solid HgF₂ from the Materials Project, solid HgF from the Materials Project and solid YbF₃ from the Materials Project. These energies put the crystal 36 meV per atom above its competing phases of other formulas, so it is taken as level with them, which narrows the chemical potentials' range or fixes them.", "At a charge of +2, +1, 0, −1 and −2 at least one starting structure didn't settle, or rearranged the whole cell, and is left out. Where Yb has a partly filled d or f shell, its levels are less sure, since r²SCAN misplaces such a shell. Spin–orbit coupling is left out, though it is strong in the f shell of Yb. Not every starting structure settled in the search for a distortion that traps a hole at a charge of 0, so a lower state at a charge of +1 may have been missed.", "These further numbers aren't settled. A state at a charge of +2 isn't counted, since some of the charge is in a band. If it is counted, then by r²SCAN's own states, at +2 and 0, (+2/0) lies 1.25 eV above the valence-band top. A carrier in a wide orbital is counted from its band edge there, and moves with it from r²SCAN to HSE06. The energy of so spread a hole depends on the cell. At its one k-point, the perfect crystal's highest filled level lies 0.11 eV below the valence-band top."]}, "run_times": {"this_property": ["Our DFT code, r²SCAN single point (9 atoms, 7×7×7 k-mesh): 8 s on 4 vCPUs (AMD EPYC).", "Our DFT code, HSE06 single point with band energies (9 atoms, 4×4×4 k-mesh, bands at 1 k-point): 15 s on 16 vCPUs (AMD EPYC).", "Our DFT code, r²SCAN single point with band energies (9 atoms, 5×5×5 k-mesh, bands at 4 k-points): 5 s on 4 vCPUs (AMD EPYC).", "Our DFT code, r²SCAN DFPT Γ-point phonons, permittivity and Born charges with their ground state (9 atoms, 4×4×4 k-mesh, further k-points of its own for the field's response): 11 s on 16 vCPUs (AMD EPYC).", "pydefect, finite-size charge corrections, 3 runs: 2 to 3 s each on 4 vCPUs, summing to 7 s.", "Its runs, timed or not, include those on the perfect crystal, and any on an element, but not those behind its hull of competing phases."]}}